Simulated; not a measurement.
{"formula": "MgC2O4·2H2O", "space_group": "Fddd", "property": "band gap under pressure", "method": {"name": "r²SCAN+rVV10, from cells of slightly less and more volume with the shape and atoms relaxed, at 0 K", "program": "dft", "known_error": "In our tests of r²SCAN on nine mostly stiff crystals without moments, the gap's dE/d ln V was on average 1.0 eV from the measured one and its dE/dP 7 meV per GPa, though a soft crystal's error per GPa can be many times that."}, "notes": ["Its molecules, chains or layers are only weakly bound to one another, so the modulus, and any slope per GPa, is rough.", "The remaining notes are on the crystal's structure and ground state.", "The gap in r²SCAN+rVV10 is typically 20 to 30% too narrow, by our tests."], "caution": "Some of these results are doubtful; see the notes after them.", "values": {"gap_slope_with_pressure_meV_per_GPa": -30.5, "gap_slope_with_log_volume_eV": 0.63, "least_direct_gap_slope_with_log_volume_eV": 0.48, "hydrostatic_bulk_modulus_GPa": 20.8}, "structure": {"origin_choice": 2, "cell": {"a": 5.388, "b": 12.239, "c": 15.294}, "sites": [["Mg", "8a", 0.125, 0.125, 0.125], ["H", "32h", 0.1054, 0.3366, 0.0728], ["C", "16g", 0.125, 0.125, 0.574], ["O", "16f", 0.125, 0.2915, 0.125], ["O", "32h", 0.0828, 0.3723, 0.7872]], "relaxed_in": "r²SCAN+rVV10", "starting_structure": "a measured one from the Crystallography Open Database"}, "ground_state": {"method": "r²SCAN+rVV10", "program": "dft", "energy_above_hull_meV_per_atom": 40, "band_gap_eV": 4.26, "magnetic_order": "none"}, "notes_on_the_results": {"notes": ["With 2% less and more volume (steps of 0.02 in ln V), and the shape and atoms relaxed, the pressure changes by +0.44 and −0.39 GPa, which is a bulk modulus of 20.8 GPa. Each 1% of volume changes a by 0.08%, b by 1.02% and c by −0.10%.", "The r²SCAN+rVV10 gap changes by −14 meV when squeezed and by +11 meV when stretched, so dE/d ln V is 0.63 eV and dE/dP is −30.5 meV per GPa.", "The least direct gap changes by −10 meV when squeezed and by +9 meV when stretched, so its dE/d ln V is 0.48 eV and its dE/dP is −23.2 meV per GPa.", "Its elastic constants didn't settle whether the structure is mechanically stable, and these results are for it with its symmetry kept.", "A slope of under 1 eV in the volume is within the method's error, so even its sign is unsure."]}, "run_times": {"this_property": ["r²SCAN+rVV10 relaxation in a fixed cell, 6 runs (26 atoms, 160 k-points): from 9 s (1 step) to 38 s (6 steps) on 16 vCPUs, summing to 1.9 min.", "r²SCAN+rVV10 single point with band energies, 3 runs (26 atoms, 45 k-points, bands at 46 k-points): 6 to 9 s each on 16 vCPUs (AMD EPYC), summing to 24 s.", "Together these used 36 vCPU-minutes."]}}